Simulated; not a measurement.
{"property": "capture of carriers at a defect's level", "host": "hexagonal La₂O₃", "formula": "La2O3", "space_group": "P-3m1", "defect": "C on a site of O", "symbol": "C_O", "level": "(+2/+1)", "series": ["Capture at the levels of C_O in hexagonal La₂O₃", "Capture at the (+2/+1) level of C_O in hexagonal La₂O₃, alone and with a neighbouring defect", "Capture at the (+2/+1) level of defects on a site of O in hexagonal La₂O₃", "Capture at the (+2/+1) level of C on an anion's site, in several hosts"], "method": "Every value is calculated by DFT, and not measured, in our plane-wave PAW DFT code. Each is under its method's name: the screened hybrid HSE06; DD-r²SCAN, which is r²SCAN with a share of 1/ε∞ = 0.225 of unscreened exact exchange; the middle-range hybrid HISS; or plain r²SCAN, whose gap is too narrow. The cell has 120 sites, on r²SCAN's lattice, with one mean-value k-point and smooth cutoffs centred on 510 eV (HSE06 and HISS) and 540 eV (DD-r²SCAN and r²SCAN). Each charge's start came from a search of many sites, shapes and spins in r²SCAN and HSE06, on an earlier build. HSE06 relaxed those starts. To find two states that a downhill path joins, one charge's structure is then given the other charge and relaxed. Each method relaxed both states at those spins, and followed each along the line through the minima, with closed shells kept unpolarised. Lower electronic states were searched for at both minima's structures, and not at the other points. The points take a looser SCF tolerance than the default, which moved a test's energy by under 0.2 meV. Where the carrier leaves its orbital on the defect, the difference of the two curves is extended as a straight line. Levels have Kumagai and Oba's correction (Phys. Rev. B 89, 195205), and count from that method's own band edges. The ions beyond the cell are added, as a second vibration that a point charge displaces, to the relaxation energies, Huang–Rhys factors, light, barriers and cross-sections. Cross-sections follow Alkauskas, Yan and Van de Walle (Phys. Rev. B 90, 075202), on each method's anharmonic curves. All take HSE06's electron–phonon coupling with the bands within 26 meV of the edge, uncorrected for the cell's charge, and a point charge's Sommerfeld factor at HSE06's harmonic mean mass. That analysis is by our own code. There is no spin–orbit coupling, dispersion term, vibrational entropy or narrowing of the gap by vibrations.", "lab_check": {"result": "This kind missed most of the marks that were set before it was compared with measurements. Only its levels passed. The figures are HSE06's, mostly for Si, Ge and GaN, and no gate oxide or silicon nitride was checked.", "levels": "Passed in HSE06 and DD-r²SCAN, and missed in the other two. 55 of 57 were found, and missed by 0.13 eV on average (10% of the gap), and by up to 0.67. DD-r²SCAN's missed by 0.13, HISS's by 0.18 and r²SCAN's by 0.28. Differences within a host missed by 0.14 eV, which is 90% of their mean size, though those over 0.2 eV had the right sign in 93% of pairs. The only three in oxides (Ga₂O₃ and ZnO) were all about 0.4 eV too shallow (34 to 71% of their depth). HSE06's gaps of GaN and AlN are 8% too narrow, and the other hybrids' 5 to 16% too wide. Oxides' gaps may be further off.", "relaxation_energies": "Missed. 20 were too large by 0.17 eV on average (53% of the measured mean), as an offset and not a factor, and the other hybrids' were larger still. In GaN about 0.07 eV of that comes from how the measured ones are defined. Changes within a host were good to 28%, and those over 0.1 eV had the right sign in 96% of pairs. Ten phonon energies were 37% too low, largely as they leave out the ions beyond the cell.", "light": "Missed. All 16 energies were too low, by 0.45 eV on average (17%; DD-r²SCAN's missed by 12% and HISS's by 11%) and by up to 1.3 in ZnO, though changes over 0.2 eV within a host all had the right sign. Ten widths in GaN were within 11% on average, but their order was unreliable.", "cross_sections": "Missed badly. 30 of 44 got a value. The 16 that release under three times their relaxation energy were off by a median factor of 10, and by up to 10⁵. The other 14 were off by a median factor of about 6,000, and by up to 10¹⁰ or more, nearly all too low, as were all 7 at attractive centres.", "barriers": "Missed. The cross-sections' own had a value for only 11, which missed by 0.02 eV on average, or as much as their size. Of the 16 classical barriers on the curves, 8 were under 0.1 eV, and the rest were 0.12 to 2.3 eV. So a high barrier or a small cross-section here doesn't show that the real capture is slow."}, "known_error": "A random sample, of 69 levels of 25 defects, was repeated in HSE06 in a cell about twice as large, at one k-point. In gaps over 2 eV the levels moved by 0.3% of the gap on average, the relaxation energies by 1.5% of their mean and the barriers by 5% of theirs. In narrower gaps those were 1.3%, 7% and 27%, the last mostly in a few cases. Cross-sections typically moved under twofold, but at worst by over 10⁵ (in Ge). By the later, fuller set of those repeats, about one in nine distances between the minima, and one in seven Huang–Rhys factors, moved by 10% or more. Searching 26 crossings in all coordinates changed their barriers by about 20% of their mean, and lowered 5 by over 0.1 eV. In a small cell, VASP's HSE06 repeated 172 sums of the two relaxation energies to 0.3% of their mean in the wider gaps, and to 0.5% in the narrower. In one more it ended in another electronic state, and was 55% higher. A barrier that rests on an extended curve is rough. Searching 61 defects again, with three times the random moves, found a lower state at 7 of their 183 stable charges (4%).", "definitions": "Q is the mass-weighted distance along the straight line from the higher charge's minimum (x = 0) to the lower's (x = 1). A charge's relaxation energy is its energy at the other's structure above its own minimum. Its phonon energy is from the cell's curvature along Q about that minimum, and its Huang–Rhys factor counts the phonons in its relaxation. A barrier on the curves is the least classical energy at which the two states meet, with the carrier at its band's edge. Tunnelling or a crossing off the line can make a real activation energy far lower, and a repulsive centre's field adds to it. Marcus's is (released − λ)²/4λ, for the mean relaxation energy λ, where the two are within twofold. A capture is inverted if it releases more than the final charge's relaxation energy. Light's energies are vertical ones, between the level and that band's edge. They're given where they lie in the gap and both charges keep the carrier on the defect, and don't show that it glows. A width is at half height, for a Gaussian. It takes one vibration along the line for all those in the cell, and so is narrower than they would give wherever soft and stiff ones both take part. A cross-section is for direct capture by many phonons alone, into one final structure, and is the coefficient over √(3kT/m), with the density-of-states mass. It leaves out capture through excited or hydrogen-like states, other vibrations, Auger capture and light, so a real one can be far larger. The carrier is taken to be in its band, though many oxides trap holes by themselves. A host's atom between the sites, with an empty site beside it, has sometimes just swung aside by about 1 Å, with its bonds whole. A small v is a vacancy.", "notes_with_values_in_HSE06_unless_they_name_another_method": ["In this host HSE06 traps a hole with no defect, about 0.29 eV from its band's edge. So a defect binds one only by as much as its level is deeper than that."], "band_gap_eV": {"HSE06": 5.24, "DD-r²SCAN": 6.03, "HISS": 5.89, "r²SCAN": 4.23}, "level_above_valence_band_eV": {"HSE06": 3.0, "DD-r²SCAN": 3.51, "HISS": 3.62, "r²SCAN": 2.28}, "distance_between_the_minima_u½Å": {"HSE06": 3.41, "DD-r²SCAN": 3.17, "HISS": 3.27, "r²SCAN": 3.07}, "longest_move_of_an_atom_Å": {"HSE06": 0.28, "DD-r²SCAN": 0.28, "HISS": 0.28, "r²SCAN": 0.29}, "part_of_each_relaxation_energy_from_ions_beyond_the_cell_eV": 0.31, "states": [{"charge": 2, "net_spin_μB": 2, "structure_in_HSE06": "One O lies between the sites, with 1 C at 1.31 Å, 3 La at 2.42 to 2.58 Å and 2 O at 3.05 to 3.08 Å. One C lies on a 6-fold site of O, with 1 O at 1.31 Å and 6 La at 2.80 to 2.94 Å. A 4-fold site of O is empty, 1.89 Å from the O and 3.15 Å from the C. Those two atoms are 1.31 Å apart.", "relaxation_energy_eV": {"HSE06": 1.03, "DD-r²SCAN": 1.06, "HISS": 1.09, "r²SCAN": 0.96}, "phonon_energy_meV": {"HSE06": 24, "DD-r²SCAN": 26, "HISS": 26, "r²SCAN": 25}, "Huang_Rhys_factor": {"HSE06": 36.0, "DD-r²SCAN": 34.0, "HISS": 36.0, "r²SCAN": 31.0}}, {"charge": 1, "net_spin_μB": 1, "structure_in_HSE06": "One O lies between the sites, with 1 C at 1.42 Å and 3 La at 2.33 to 2.57 Å. One C lies on a 6-fold site of O, with 1 O at 1.42 Å and 6 La at 2.74 to 2.90 Å. A 4-fold site of O is empty, 1.63 Å from the O and 2.97 Å from the C. Those two atoms are 1.42 Å apart.", "relaxation_energy_eV": {"HSE06": 1.04, "DD-r²SCAN": 1.06, "HISS": 1.09, "r²SCAN": 0.96}, "phonon_energy_meV": {"HSE06": 23, "DD-r²SCAN": 25, "HISS": 25, "r²SCAN": 24}, "Huang_Rhys_factor": {"HSE06": 36.0, "DD-r²SCAN": 35.0, "HISS": 36.0, "r²SCAN": 32.0}}], "electron_capture": {"reaction": "C_O(+2) + e⁻ → C_O(+1)", "centre": "attractive", "energy_released_eV": {"HSE06": 2.24, "DD-r²SCAN": 2.52, "HISS": 2.27, "r²SCAN": 1.95}, "barrier_rests_on_an_extended_curve_in": "HSE06 and r²SCAN", "Marcus's_barrier_eV": {"HSE06": 0.35, "DD-r²SCAN": 0.5, "HISS": 0.32, "r²SCAN": 0.25}, "emitted_light_eV": {"HSE06": 1.2, "DD-r²SCAN": 1.46, "HISS": 1.18, "r²SCAN": 0.99}, "its_width_at_0_K_eV": {"HSE06": 0.44, "DD-r²SCAN": 0.46, "HISS": 0.46, "r²SCAN": 0.44}, "absorbed_light_that_frees_the_carrier_eV": {"HSE06": 3.27, "DD-r²SCAN": 3.58, "HISS": 3.36, "r²SCAN": 2.91}, "doubts_on_the_cross_section": "An attractive centre often captures much faster through its hydrogen-like states.", "direct_multiphonon_cross_section_at_300_K_cm²": {"HSE06": 8.8e-18, "DD-r²SCAN": 1.2e-19, "HISS": 1.7e-17, "r²SCAN": 9.2e-17}, "its_range_among_the_hybrids_in_decades": 2.2, "in_HSE06": {"coupling_eV_per_u½Å": 0.02, "coupling_taken_at": "C_O(+1)", "Sommerfeld_factor_at_300_K": 13.0, "coefficient_at_300_K_cm³_per_s": 1e-10, "cross_section_cm²": {"150 K": 1.2e-18, "450 K": 5e-17}, "its_activation_energy_near_300_K_eV": 0.1}}, "hole_capture": {"reaction": "C_O(+1) + h⁺ → C_O(+2)", "centre": "repulsive", "energy_released_eV": {"HSE06": 3.0, "DD-r²SCAN": 3.51, "HISS": 3.62, "r²SCAN": 2.28}, "Marcus's_barrier_eV": {"HSE06": 0.93, "DD-r²SCAN": 1.43, "HISS": 1.47, "r²SCAN": 0.45}, "emitted_light_eV": {"HSE06": 1.97, "DD-r²SCAN": 2.46, "HISS": 2.53, "r²SCAN": 1.32}, "its_width_at_0_K_eV": {"HSE06": 0.44, "DD-r²SCAN": 0.45, "HISS": 0.46, "r²SCAN": 0.44}, "absorbed_light_that_frees_the_carrier_eV": {"HSE06": 4.04, "DD-r²SCAN": 4.57, "HISS": 4.72, "r²SCAN": 3.24}, "direct_multiphonon_cross_section_at_300_K_cm²": {"HSE06": "under 1e-24", "DD-r²SCAN": "under 1e-24", "HISS": "under 1e-24", "r²SCAN": 7.7e-23}, "in_HSE06": {"coupling_eV_per_u½Å": 0.0051, "coupling_taken_at": "C_O(+2)", "Sommerfeld_factor_at_300_K": 0.02}}, "agreement_between_methods": {"the_level_lies": {"in the gap's upper half": "HSE06, DD-r²SCAN, HISS and r²SCAN"}, "the_lower_barrier_on_the_curves_is": {"the electron's": "HSE06, DD-r²SCAN, HISS and r²SCAN"}, "the_electron's_capture_is": {"inverted": "HSE06, DD-r²SCAN, HISS and r²SCAN"}, "the_hole's_capture_is": {"inverted": "HSE06, DD-r²SCAN, HISS and r²SCAN"}, "range_of_λ_among_the_hybrids_as_percent_of_its_mean": 5}, "atoms_in_HSE06": {"orbital_that_takes_the_carrier": "By Löwdin's projections at x = 0.5 and one k-point, which can make like atoms differ, it has 49% on C1 (mostly p), 9% on O1 (mostly p), 8% on La1 (mostly d), 8% on La2 (mostly d), 7% on La7 (mostly d) and 7% on La8 (mostly d), and 1% on the half of the atoms that is furthest from the defect.", "bonds_and_near_distances_that_change_most_Å_from_+2_to_+1": ["O1–La3 3.604 → 3.322", "La1–C1 2.944 → 2.740", "La1–O6 2.706 → 2.902", "La2–C1 2.931 → 2.741", "La2–O5 2.687 → 2.866", "O6–La9 2.848 → 2.669"], "columns": "atom | place at x = 0, in Å from the defect's middle | move to x = 1, in Å | moments at x = 0 and 1, in μB | Bader charges likewise", "nearest_atoms": ["C1 | -0.99 -0.56 -0.95 | 0.10 0.05 0.13 | 0.98 0.53 | -0.09 -0.65", "O1 | -0.01 -0.01 -0.27 | 0.21 0.12 0.14 | 0.34 0.14 | -1.34 -1.30", "La1 | 1.11 -2.00 0.53 | -0.10 0.03 -0.01 | 0.07 0.02 | 2.11 2.07", "La2 | -1.17 1.97 0.52 | -0.02 -0.10 -0.02 | 0.07 0.02 | 2.11 2.07", "La3 | 3.06 1.75 0.43 | -0.02 -0.01 -0.01 | 0.00 0.00 | 2.12 2.12", "La4 | 1.04 0.63 -2.54 | -0.02 -0.02 0.02 | 0.08 0.08 | 2.13 2.13", "O2 | 2.77 1.59 2.79 | -0.01 -0.01 -0.01 | 0.00 0.00 | -1.41 -1.41", "La5 | 0.98 0.56 3.90 | -0.02 0.00 -0.01 | 0.00 0.00 | 2.13 2.12", "O3 | -0.85 1.69 2.87 | -0.02 -0.02 0.03 | 0.00 0.00 | -1.41 -1.41", "O4 | 1.04 -1.59 2.86 | -0.03 0.00 0.03 | 0.00 0.00 | -1.41 -1.41", "La6 | -3.00 -1.73 0.62 | 0.07 0.04 -0.02 | 0.10 0.08 | 2.12 2.11", "La7 | -0.99 -2.88 -2.54 | 0.04 0.02 0.04 | 0.10 0.03 | 2.11 2.10", "La8 | -3.00 0.58 -2.55 | 0.04 0.02 0.04 | 0.10 0.03 | 2.11 2.10", "O5 | 1.00 2.82 -0.81 | 0.06 0.11 -0.10 | 0.00 0.00 | -1.47 -1.47", "O6 | 2.98 -0.57 -0.82 | 0.13 0.01 -0.11 | 0.00 0.00 | -1.47 -1.47", "La9 | 4.97 0.57 -2.49 | -0.02 -0.02 0.00 | 0.00 0.00 | 2.14 2.14"]}, "curves_in_HSE06": {"columns": "x | Q in u½Å | the cell's energy in eV above its own minimum, of C_O(+2) | of C_O(+1). Brackets mark a point that the curve leaves out, as one charge's electrons are changing their state there or before it, and a dash one that wasn't obtained.", "points": ["-1.73 | -5.90 | 2.616 | –", "-1.29 | -4.41 | 1.414 | –", "-0.86 | -2.95 | 0.612 | (2.489)", "-0.43 | -1.47 | 0.148 | 1.488", "0.00 | 0.00 | 0.000 | 0.729", "0.25 | 0.85 | 0.048 | 0.411", "0.50 | 1.71 | 0.187 | 0.183", "0.75 | 2.56 | 0.414 | 0.046", "1.00 | 3.41 | 0.725 | 0.000", "1.44 | 4.91 | 1.463 | 0.143", "1.89 | 6.46 | 2.484 | 0.607", "2.35 | 8.01 | 3.751 | 1.412", "2.81 | 9.58 | 5.310 | 2.616"]}, "host_crystal": {"primitive_cell_Å": ["3.9352 0.0000 0.0000", "-1.9676 3.4080 0.0000", "0.0000 0.0000 6.1270"], "supercell_matrix": [[2, 4, 0], [2, -2, 0], [-1, -2, -2]], "nearest_image_Å": 13.6, "means_over_directions_in_r²SCAN": {"optical_permittivity": 4.45, "static_permittivity": 26.2, "mean_longitudinal_optical_phonon_meV": 64}, "masses_of_one_band_and_valley_in_HSE06": {"electron": {"density_of_states": 1.0, "harmonic_mean": 1.0}, "hole": {"density_of_states": 2.3, "harmonic_mean": 1.9}}}, "notes_on_the_results": {"notes_with_values_in_HSE06_unless_they_name_another_method": ["C_O(+1) is never the lowest charge (a negative U), by at least 0.01 eV: +2 and 0 are equal at 2.98 eV from the valence band's edge."]}, "run_times": ["HSE06 relaxation and search for lower electronic states in our DFT code, 3 runs (120 atoms): 27 to 40 s each on one H100.", "HSE06 in our DFT code: both charges' relaxations, the points of both curves, and the searches for lower electronic states (120 atoms): 209 s on one H100.", "HSE06 relaxation of the perfect supercell, and band edges in the primitive cell, in our DFT code (120 atoms): 19 s on one H200.", "HSE06 electron–phonon couplings with the band edges in our DFT code (120 atoms): 239 s on one H100.", "DD-r²SCAN in our DFT code: both charges' relaxations, the points of both curves, and the searches for lower electronic states (120 atoms): 274 s on one H100.", "DD-r²SCAN relaxation of the perfect supercell, and band edges in the primitive cell, in our DFT code (120 atoms): 19 s on one H200.", "HISS in our DFT code: both charges' relaxations, the points of both curves, and the searches for lower electronic states (120 atoms): 238 s on one H100.", "HISS relaxation of the perfect supercell, and band edges in the primitive cell, in our DFT code (120 atoms): 31 s on one H200.", "r²SCAN in our DFT code: both charges' relaxations, the points of both curves, and the searches for lower electronic states (120 atoms): 1,247 s on 32 vCPUs (AMD EPYC 9755).", "r²SCAN relaxation of the perfect supercell, and band edges in the primitive cell, in our DFT code (120 atoms): 18 s on 32 vCPUs (AMD EPYC)."]}